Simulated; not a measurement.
{"formula": "CeO2", "space_group": "Fm-3m", "property": "a dopant's or impurity's charge states, levels and formation energy", "of": {"defect": "La on Ce's site"}, "series": ["Guests on Ce's site in CeO2 (Fm-3m)", "La on Ce's site in different crystals"], "results": {"r²SCAN": {"method": {"name": "r²SCAN supercell at one k-point, searched from several starting structures in PBEsol, corrected for its size, and set against HSE06's band edges, with the energies of the states that are stable or nearly so from a larger supercell of 117 atoms", "program": "VASP 6.6.1 for the supercells and the alignment of the band edges, and our DFT code for the host's permittivities, gap in HSE06 and competing phases, with our own scripts for the search, the relaxations and the size correction", "known_error": "As it's run here, 23 levels of single acceptors were 0.20 eV from measured ones on average, or 48% of their mean depth, and mostly too deep. It gave no value for 1 more, which may be the harder ones. The tests of the method as it's run here weren't blind: the calculation, and our rules for which values count, were refined after results on those cases had been seen, though nothing was fitted to them. With earlier builds and no larger supercell, a blind test missed our pass mark on 15 acceptors, whose depths were 0.20 eV from measured ones on average (75% of the mean depth), and mostly too large. Formation energies were checked only for 8 interstitial 3d metals in Si, and were 0.43 eV (16%) from measured ones on average, and mostly too low.", "formation_energies": "They are VASP's, all raised by 0.07 eV, which is our DFT code's difference from it on single points at a charge of −1, each with its own elements. That is because VASP's PAW files here are lighter."}, "values": {"host_band_gap_in_HSE06_eV": 3.63, "stable_charges": [1, -1], "further_charges_may_be_stable": true, "transition_levels": [{"charges": "+1/-1", "above_valence_band_eV": 0.79, "below_conduction_band_eV": 2.84}], "formation_energy_with_fermi_level_at_valence_band_top_eV": {"+1": 0.55, "-1": 2.12}, "formation_energy_with_fermi_level_in_mid_gap_eV": 0.3, "growth_for_these_energies": {"favours_the_defect": "most", "chemical_potentials_from_elements_at_0_K_eV": {"La": -7.59, "Ce": -8.97}, "in_equilibrium_with": ["O₂ gas at 1000 K and 1 bar", "solid La₂Ce₄O₁₁ (structure from our own calculations)"]}}, "bader_charges": {"method": "Bader's partition of r²SCAN's density in our DFT code, on VASP's structures and spins, in units of e. They are usually much smaller than formal charges.", "by_the_cell's_charge": {"+1": {"guest": 2.17, "atom_that_it_replaces": 2.41, "nearest_neighbours": [{"element": "O", "count": 8, "mean_charge": -1.16, "in_the_perfect_crystal": -1.2}]}, "−1": {"guest": 2.14, "atom_that_it_replaces": 2.41, "nearest_neighbours": [{"element": "O", "count": 8, "mean_charge": -1.23, "in_the_perfect_crystal": -1.2}]}}}, "second_code": {"method": "Our DFT code repeated the stable states in r²SCAN as single points on VASP's structures and spins, with its own PAW files and its own energies of the elements. It then searched each for a lower electronic state, with the spin free and the atoms held. The structures, the band edges, any change in a larger supercell and any hydrogen-like estimate are taken from the first calculation, so those aren't checked.", "levels_above_valence_band": {"(+1/−1)": {"VASP_eV": 0.79, "dft_eV": 0.81, "difference_as_percent_of_the_gap": 0.7}}, "formation_energy_from_the_elements_in_mid_gap": {"VASP_eV": 1.61, "dft_eV": 1.68, "difference_as_percent": 4.2}, "search_by_charge": {"+1": "It found no state more than 0.05 eV lower.", "−1": "It found no state more than 0.05 eV lower."}}}, "HSE06": {"method": {"name": "HSE06 supercell at one k-point, with the atoms relaxed from where r²SCAN left them after a search in PBEsol, and corrected for its size, with r²SCAN's changes of energy in a larger supercell of 117 atoms", "program": "Our DFT code, after the semilocal runs in VASP 6.6.1, with our own scripts for the search, the relaxations and the size correction", "known_error": "As it's run here, 22 levels of single acceptors were 0.12 eV from measured ones on average, or 29% of their mean depth. It gave no value for 2 more, which may be the harder ones. The tests of the method as it's run here weren't blind: the calculation, and our rules for which values count, were refined after results on those cases had been seen, though nothing was fitted to them."}, "values": {"host_band_gap_eV": 3.63, "stable_charges": [2, 1, -1], "further_charges_may_be_stable": true, "transition_levels": [{"charges": "+2/+1", "above_valence_band_eV": 0.89, "below_conduction_band_eV": 2.74}, {"charges": "+1/-1", "above_valence_band_eV": 1.1, "below_conduction_band_eV": 2.53}]}}, "DD-RSH-CAM": {"method": {"name": "DD-RSH-CAM supercell at one k-point, with the atoms relaxed from where r²SCAN left them after a search in PBEsol, and corrected for its size, with r²SCAN's changes of energy in a larger supercell of 117 atoms", "program": "Our DFT code, after the semilocal runs in VASP 6.6.1, with our own scripts for the search, the relaxations and the size correction", "known_error": "As it's run here, 20 levels of single acceptors were 0.53 eV from measured ones on average, or 122% of their mean depth, and mostly too deep. We count that as a miss. It gave no value for 4 more, which may be the harder ones. The tests of the method as it's run here weren't blind: the calculation, and our rules for which values count, were refined after results on those cases had been seen, though nothing was fitted to them."}, "values": {"host_band_gap_eV": 5.13, "stable_charges": [2, 1, -1], "further_charges_may_be_stable": true, "transition_levels": [{"charges": "+2/+1", "above_valence_band_eV": 1.32, "below_conduction_band_eV": 3.81}, {"charges": "+1/-1", "above_valence_band_eV": 1.5, "below_conduction_band_eV": 3.64}]}}}, "agreement": "The functionals r²SCAN, HSE06 and DD-RSH-CAM agree that this defect can turn positive (a donor level) or negative (an acceptor level), but not on its charges: in r²SCAN it is stable at a charge of +1 and −1; in HSE06 and DD-RSH-CAM at +2, +1 and −1. A level counts here however deep it is, and needn't dope the crystal. In r²SCAN a state at a disputed charge isn't counted, so that difference may not be real. Further charges may be stable in each. Of the levels that can be compared, (+1/−1) differs most: r²SCAN, HSE06 and DD-RSH-CAM put it 22%, 30% and 29% of the way up their gaps, and differ by 8% of the gap. These results aren't independent: the hybrids start from r²SCAN's structures and spins, or from each other's, and try no other charge, and r²SCAN takes HSE06's band edges.", "formation_energy_from_the_elements_in_mid_gap": {"about": "The guest comes from its element at 0 K, and any atom that it replaces returns to its own, so no compound limits their chemical potentials. The Fermi level is in the middle of HSE06's gap, and each method has its own lowest charge there. The elements have r²SCAN's structures and magnetic orders in each method, but for weak moments and moves worth under 0.05 eV, and any change that r²SCAN found in a larger supercell is added in each. Unless it's noted otherwise, the r²SCAN and rev-vdW-DF2 values are VASP's, shifted by our DFT code's difference from it on single points in r²SCAN. The HSE06 value comes from the same code and supercells as its levels, with no dispersion forces. The rev-vdW-DF2 value comes from single points in VASP on r²SCAN's structures and spins, at each charge within 0.5 eV of the lowest in r²SCAN. HSE06's and rev-vdW-DF2's formation energies haven't been checked against measurements. HSE06's value rests on elemental Ce and La, and a hybrid is poorly suited to a metal with partly filled d bands.", "r²SCAN": {"program": "VASP, shifted towards our DFT code", "charge": -1, "energy_eV": 1.68}, "HSE06": {"program": "our DFT code", "charge": -1, "energy_eV": 2.12, "by_charge_with_fermi_level_at_valence_band_top_eV": {"+2": 0.86, "+1": 1.75, "−1": 3.94}}, "rev-vdW-DF2": {"program": "VASP, shifted towards our DFT code", "charge": -1, "energy_eV": 1.44}, "agreement": {"on_the_sign": "they agree", "spread_eV": 0.68, "spread_as_percent_of_the_mean_size": 39}}, "explaining_quantities": {"about": "These are for the first supercell, and the charges that came out stable, except those whose energy is only an estimate. Each functional relaxes from the last one's structure, and stops once it's predicted to gain under 8 meV more (16 in r²SCAN, after its first step), so distances may be a few hundredths of an Å off its own minimum, or still the last one's. One k-point can split bonds that should be equal, by as much as 6% for a soft centre in a narrow gap, and so a splitting of that size doesn't show a real distortion. A guest's move off its site may be false too. Orbitals are Kohn–Sham ones at the supercell's one k-point, which misses the band edges, and count from that functional's own valence-band top with no correction for the cell's charge, so they aren't transition levels. The nearest atoms needn't all be bonded.", "host_band_edges_on_r²SCAN's_structure_with_the_mean_potentials_aligned": {"r²SCAN": {"valence_band_top_eV": 0.0, "conduction_band_bottom_eV": 2.16}, "HSE06": {"valence_band_top_eV": -0.56, "conduction_band_bottom_eV": 3.07}}, "host_static_permittivity_in_r²SCAN_principal_values": [28.2, 28.2, 28.2], "r²SCAN": {"moments_and_shares": "within VASP's atomic spheres", "nearest_atoms_of_the_replaced_atom_Å": {"O": [2.35, 2.35, 2.35, 2.35, 2.35, 2.35, 2.35, 2.35]}, "by_charge": {"+1": {"no_atom_moved_in_this_functional": true, "nearest_atoms_Å": {"O": [2.39, 2.39, 2.42, 2.45, 2.46, 2.46, 2.47, 2.73]}, "guest_off_its_site_Å": 0.05, "largest_move_of_a_host_atom_Å": 0.66, "the_cell's_moment_μB": 0, "highest_filled_orbital": {"eV": 0.13, "percent_on_the_guest": 0}, "lowest_empty_orbital": {"eV": 2.25, "percent_on_the_guest": 0}}, "-1": {"no_atom_moved_in_this_functional": true, "nearest_atoms_Å": {"O": [2.45, 2.45, 2.45, 2.45, 2.45, 2.45, 2.45, 2.45]}, "guest_off_its_site_Å": 0.0, "largest_move_of_a_host_atom_Å": 0.1, "the_cell's_moment_μB": 0, "highest_filled_orbital": {"eV": -0.19, "percent_on_the_guest": 1}, "lowest_empty_orbital": {"eV": 2.23, "percent_on_the_guest": 0}}}}, "HSE06": {"moments_and_shares": "Hirshfeld's and Voronoi's, in our DFT code", "nearest_atoms_of_the_replaced_atom_Å": {"O": [2.35, 2.35, 2.35, 2.35, 2.35, 2.35, 2.35, 2.35]}, "by_charge": {"+3": {"is_settled": false, "nearest_atoms_Å": {"O": [2.35, 2.41, 2.44, 2.45, 2.45, 2.48, 2.5, 2.77]}, "guest_off_its_site_Å": 0.06, "largest_move_of_a_host_atom_Å": 0.74, "the_cell's_moment_μB": 0, "highest_filled_orbital": {"eV": -0.05, "percent_on_the_guest": 1}, "lowest_empty_orbital": {"eV": 1.83, "percent_on_the_guest": 0}}, "+2": {"nearest_atoms_Å": {"O": [2.36, 2.41, 2.43, 2.45, 2.45, 2.49, 2.5, 2.8]}, "guest_off_its_site_Å": 0.05, "largest_move_of_a_host_atom_Å": 0.73, "the_cell's_moment_μB": 1, "moment_on_the_guest_μB": 0.01, "highest_filled_orbital": {"eV": -0.14, "percent_on_the_guest": 1}, "lowest_empty_orbital": {"eV": 2.02, "percent_on_the_guest": 1}}, "+1": {"nearest_atoms_Å": {"O": [2.39, 2.4, 2.43, 2.46, 2.47, 2.47, 2.48, 2.74]}, "guest_off_its_site_Å": 0.05, "largest_move_of_a_host_atom_Å": 0.68, "the_cell's_moment_μB": 0, "highest_filled_orbital": {"eV": 0.14, "percent_on_the_guest": 0}, "lowest_empty_orbital": {"eV": 3.77, "percent_on_the_guest": 0}}, "-1": {"nearest_atoms_Å": {"O": [2.46, 2.47, 2.47, 2.46, 2.46, 2.47, 2.47, 2.47]}, "guest_off_its_site_Å": 0.0, "largest_move_of_a_host_atom_Å": 0.11, "the_cell's_moment_μB": 0, "highest_filled_orbital": {"eV": -0.23, "percent_on_the_guest": 1}, "lowest_empty_orbital": {"eV": 3.72, "percent_on_the_guest": 0}}}}, "DD-RSH-CAM": {"moments_and_shares": "Hirshfeld's and Voronoi's, in our DFT code", "nearest_atoms_of_the_replaced_atom_Å": {"O": [2.35, 2.35, 2.35, 2.35, 2.35, 2.35, 2.35, 2.35]}, "by_charge": {"+3": {"is_settled": false, "nearest_atoms_Å": {"O": [2.35, 2.41, 2.44, 2.45, 2.46, 2.48, 2.52, 2.75]}, "guest_off_its_site_Å": 0.07, "largest_move_of_a_host_atom_Å": 0.77, "the_cell's_moment_μB": 0, "highest_filled_orbital": {"eV": -0.05, "percent_on_the_guest": 1}, "lowest_empty_orbital": {"eV": 2.78, "percent_on_the_guest": 0}}, "+2": {"nearest_atoms_Å": {"O": [2.35, 2.41, 2.44, 2.45, 2.45, 2.49, 2.52, 2.8]}, "guest_off_its_site_Å": 0.05, "largest_move_of_a_host_atom_Å": 0.74, "the_cell's_moment_μB": 1, "moment_on_the_guest_μB": 0.01, "highest_filled_orbital": {"eV": -0.17, "percent_on_the_guest": 1}, "lowest_empty_orbital": {"eV": 2.94, "percent_on_the_guest": 1}}, "+1": {"nearest_atoms_Å": {"O": [2.39, 2.41, 2.44, 2.47, 2.48, 2.48, 2.49, 2.74]}, "guest_off_its_site_Å": 0.05, "largest_move_of_a_host_atom_Å": 0.7, "the_cell's_moment_μB": 0, "highest_filled_orbital": {"eV": 0.08, "percent_on_the_guest": 0}, "lowest_empty_orbital": {"eV": 5.24, "percent_on_the_guest": 0}}, "-1": {"nearest_atoms_Å": {"O": [2.47, 2.47, 2.47, 2.47, 2.47, 2.47, 2.47, 2.47]}, "guest_off_its_site_Å": 0.0, "largest_move_of_a_host_atom_Å": 0.11, "the_cell's_moment_μB": 0, "highest_filled_orbital": {"eV": -0.27, "percent_on_the_guest": 1}, "lowest_empty_orbital": {"eV": 5.17, "percent_on_the_guest": 1}}}}}, "structure": {"host": {"relaxed_in": "r²SCAN", "relaxed_by": "our DFT code", "cell": {"a": 5.438}, "sites": [["Ce", "4a", 0, 0, 0], ["O", "8c", 0.25, 0.25, 0.25]], "starting_structure": "a measured one from the Crystallography Open Database"}, "defect_in_r²SCAN": {"supercell_vectors_Å": [[-2.719, 5.438, 8.156], [8.156, 5.438, 2.719], [-8.156, 5.438, -2.719]], "the_16_nearest_atoms_from_the_guest_by_charge_Å": {"+1": [["O", 1.42, -1.37, 1.34], ["O", -1.4, -1.36, 1.38], ["O", 1.27, 1.46, -1.45], ["O", 1.45, 1.42, 1.38], ["O", 1.47, -1.37, -1.43], ["O", -1.35, -1.42, -1.49], ["O", -1.36, 1.51, 1.4], ["O", -1.98, 1.32, -1.34], ["Ce", 0.08, -2.68, 2.67], ["Ce", -2.69, 0.04, 2.68], ["Ce", -2.67, -2.71, -0.04], ["Ce", 2.77, -2.64, -0.09], ["Ce", 2.72, 2.71, -0.02], ["Ce", 2.75, 0.04, 2.69], ["Ce", 0.05, 2.75, 2.72], ["Ce", 2.74, 0.02, -2.75]], "-1": [["O", -1.42, -1.41, 1.42], ["O", -1.41, 1.41, -1.42], ["O", 1.42, -1.41, -1.41], ["O", -1.41, -1.41, -1.42], ["O", 1.42, 1.41, -1.41], ["O", 1.41, -1.41, 1.42], ["O", -1.42, 1.41, 1.42], ["O", 1.42, 1.41, 1.42], ["Ce", 2.72, -2.72, 0.01], ["Ce", -2.72, 2.72, 0.0], ["Ce", -2.72, -2.72, 0.0], ["Ce", 2.72, 0.0, -2.72], ["Ce", 0.0, 2.72, -2.72], ["Ce", 0.0, -2.72, -2.72], ["Ce", -2.72, 0.0, -2.72], ["Ce", -0.01, -2.72, 2.72]]}}}, "notes": {"on all the methods": ["Charges from +3 to −1 were calculated, in a supercell of 60 atoms whose images lie 10.2 Å apart. There, at one mean-value k-point, away from Γ, VASP relaxed 61 defect structures with PBEsol, and then, with r²SCAN, the best at each charge that the defect held. A relaxation stops, often at its first step in the second functional, once it is predicted to gain under 4 meV more in the first or 8 meV in the second (16 after its first step), and that gain is counted. One that runs out of steps may have up to 50 meV left. The size correction (after Kumagai and Oba) uses a static permittivity of 28. Of the structures in PBEsol, 40 began from random distortions, at charges of +3, +2, +1 and −1, and 32 of these came to no usable end. Where PBEsol left other forms near the best there, the lowest few were relaxed in r²SCAN too. Last, at +1, three in PBEsol began with two of the host's O atoms joined. That stage, with its finds carried to nearby charges, lowered the first supercell's own state by 0.29 eV at +3, 0.29 eV at +2 and 0.34 eV at +1.", "Only the nearest neighbours are listed, so longer bonds may be left out.", "Every value leaves out spin–orbit coupling, which in r²SCAN narrows the host's gap by 0.07 eV (3%).", "The host was relaxed with its symmetry kept. On a coarser k-mesh that both codes took, VASP's gap with the supercell's PAW files differs from our DFT code's in HSE06 by −0.149 eV (−4.1%), and in DD-RSH-CAM by −0.248 eV (−4.8%). The conduction-band bottom is set by our DFT code's gap, so depths below it from VASP's cells would change by as much against VASP's own.", "DD-RSH-CAM's share of exact exchange comes from the electronic permittivity in r²SCAN, and wasn't made self-consistent. Fitted to the screening in the random-phase approximation on r²SCAN's bands, its inverse range is 1.46 Å⁻¹.", "The search can still miss a lower structure. In 91 settled defects of a random sample, twelve further random starting structures at each charge that they held lowered the least energy at some Fermi level by over 0.1 eV in 11, in r²SCAN's first supercell. The median of those falls was 0.4 eV (17% of the gap), and the largest 1.9 eV. Counting unstable charges too, 27 of 424 states fell by over 0.1 eV. This record's values include no such further random structures.", "At a charge of +3, +2 and +1, the stage with random starts replaced the search's earlier state, for a gain of under 0.5 eV. That earlier state didn't go on to any larger supercell or hybrid, where it could be the lower. ", "To scale any error here, 0.1 eV is 2.8% of this crystal's gap in HSE06. The tests and other runs of ours that the methods' notes cite mostly used earlier builds of the programs."], "on r²SCAN": ["Aligned by the mean electrostatic potential, HSE06's valence-band top lies 0.56 eV below r²SCAN's, and its conduction-band bottom 0.91 eV above r²SCAN's, whose gap is 2.16 eV with the supercell's settings. Unless it is said below, a deep level stays put while those edges move, so its depth changes by that edge's shift.", "With r²SCAN, VASP also relaxed the states that are stable or nearly so in a larger supercell, of 117 atoms whose images lie 12.8 Å apart, and corrected them likewise. That changed their energies by +0.04 eV at +1 and +0.01 eV at −1. The results include those changes, while the structures are the first cell's. Any other charge takes the change of the nearest one that was repeated. Counting from the valence-band top, the first cell alone gave (+1/−1) at 0.80 eV.", "The level (+1/−1) takes more than one electron at once (negative U), and there the charge 0 lies 0.60 eV higher with its hole self-trapped (and its self-interaction taken out).", "At a charge of −1, it has 8 O at 2.45 Å, where Ce had 8 O at 2.35 Å. At a charge of +1, it has 8 O at 2.39 to 2.73 Å, where Ce had 8 O at 2.35 Å, and two O have formed a bond of 1.50 Å.", "Where La has a partly filled d or f shell, its levels are less sure, since r²SCAN misplaces such a shell. Much of the conduction-band bottom lies on Ce, whose 4f levels r²SCAN misplaces, so the defect's levels are less sure than usual.", "These further numbers aren't settled. A state at a charge of +2 isn't counted, since this method can't put a further, loosely held hole on the same footing as the trapped first one. If it is counted, then by r²SCAN's own states, at +3, +2, +1 and −1, without the trapped one, (+2/+1) lies 0.73 eV above the valence-band top. The distortion that traps the hole costs 0.47 eV, so that its light would peak at 2.97 eV.", "With the Fermi level at the valence-band top, the formation energy is 1.93 eV at a charge of 0. By these runs that charge is never stable.", "O₂ is taken as no richer than at 1000 K and 1 bar, and all else is at 0 K. With the Fermi level less than 1.51 eV below the conduction-band bottom its energy is below zero, so it would form until it had pushed the Fermi level back.", "HSE06 often makes so wide a gap too narrow, by a few tenths of an eV or, in the widest, by over 2 eV, so levels may lie further from one edge or both than is given, and one just inside the true gap may be missed. The edges' error also passes into the formation energies of charged states, and of those with a shallow or localised carrier.", "The chemical potentials rest on energies at 0 K in r²SCAN, by our DFT code, of the elements, the host and any competing phases, each relaxed within its symmetry and searched for lower magnetic states in small cells. Those phases were picked from lists of known and predicted crystals by earlier calculations and learned potentials' estimates, so one may have been missed. Unmeasured cells that seem to be only the host with a little of the guest weren't counted.", "The potentials depend on a compound of which our lists have no measured structure. If it isn't really so stable, the defect would usually cost less.", "This La has no valence electron left to give once the defect's charge is −1, so at +1 the further holes are on the host's atoms."], "on HSE06": ["Our DFT code then relaxed the perfect cell and five of the defect's structures in HSE06, on the same lattice. The perfect cell's atoms hardly moved. The valence-band top is the perfect cell's highest level, moved by HSE06's step from its k-point to the true top, and the gap of 3.6 eV is HSE06's by our DFT code.", "At a charge of +3 the last holes include some on the host's atoms, up to 5.8 Å from the guest. Where we could compare them in other crystals, most such distant holes were hardly deeper, if at all, than one that is trapped in the perfect crystal. So that charge isn't counted. Whether a charge more positive than +2 is stable isn't known.", "At each structure's end our DFT code searched for a lower electronic state, with the net spin free. The atoms were held in that search, so it can miss a state that is lower only once they have moved. At a charge of +3 the state that counts is that search's, with opposed moments and no net spin, and lies 0.84 eV below the state with no net spin from which the search began, which is part of its gain on relaxing.", "With r²SCAN, VASP also relaxed the states that are stable or nearly so in a larger supercell, of 117 atoms whose images lie 12.8 Å apart, and corrected them likewise. That changed their energies by +0.04 eV at +1 and +0.01 eV at −1. HSE06 wasn't run in that cell, and its energies at those charges are given the same changes. Any other charge takes the change of the nearest one that was repeated.", "As the Fermi level rises through the gap, the defect's charge seems to go from +3 to +2, then +1, then −1. (+3/+2) isn't settled, and came out 0.47 eV above the valence-band top and 3.16 eV below the conduction-band bottom. (+2/+1) lies 0.89 eV above the valence-band top and 2.74 eV below the conduction-band bottom. (+1/−1) lies 1.10 eV above the valence-band top and 2.53 eV below the conduction-band bottom. It takes more than one electron at once (negative U), and there the charge 0 lies 0.63 eV higher.", "Counting from the valence-band top, the study from r²SCAN's energies, in the same gap, has (+1/−1) at 0.79 eV.", "At a charge of −1, it has 8 O at 2.47 Å, where Ce had 8 O at 2.35 Å. At a charge of +1, it has 8 O at 2.39 to 2.74 Å, where Ce had 8 O at 2.35 Å, and two O have formed a bond of 1.46 Å. At a charge of +2, with one unpaired electron and 87% of the atoms' spin on two O, it has 8 O at 2.36 to 2.80 Å, where Ce had 8 O at 2.35 Å, and 2 O atoms have moved 0.7 Å off their sites, and two O have formed a bond of 1.31 Å. At a charge of +3, it has 8 O at 2.35 to 2.77 Å, where Ce had 8 O at 2.35 Å, and 2 O atoms have moved 0.7 Å off their sites, and two O have formed a bond of 1.30 Å.", "The defect's own relaxation in HSE06 gained 1.18 eV at +3, 0.15 eV at +2, 0.06 eV at +1, 0.21 eV at 0 and 0.01 eV at −1.", "Where La has a partly filled d or f shell, its levels are less sure, since its starting structures and spins come from semilocal functionals, and a hybrid too can misplace such a shell. Much of the conduction-band bottom lies on Ce, whose 4f levels r²SCAN misplaces, so the defect's levels are less sure than usual.", "HSE06 often makes so wide a gap too narrow, by a few tenths of an eV or, in the widest, by over 2 eV, so levels may lie further from one edge or both than is given, and one just inside the true gap may be missed.", "The search can miss holes that are trapped on separate anions, and the hybrid was given a further start for them only where its notes say so, on one choice of atoms. So a state with several holes may lie lower than any here, by some tenths of an eV or more, which would move or add levels on the valence band's side.", "This La has no valence electron left to give once the defect's charge is −1, so at +1 and +3 the further holes are on the host's atoms."], "on DD-RSH-CAM": ["Our DFT code then relaxed the perfect cell and five of the defect's structures in DD-RSH-CAM, on the same lattice. The perfect cell's atoms hardly moved. The valence-band top is the perfect cell's highest level, moved by DD-RSH-CAM's step from its k-point to the true top, and the gap of 5.1 eV is DD-RSH-CAM's by our DFT code. DD-RSH-CAM's share of exact exchange falls from 100% at short range to 15% at long range, which is the inverse of the crystal's electronic permittivity, and is half way between at 0.3 Å. Where a band edge is made of f levels, DD-RSH-CAM's gap can be far too wide. In our tests of CeO₂ and ThO₂, whose f shells are empty, it is 5.0 and 7.3 eV, where HSE06 gives 3.6 and 6.1.", "At a charge of +3 the last holes include some on the host's atoms, up to 5.8 Å from the guest. Where we could compare them in other crystals, most such distant holes were hardly deeper, if at all, than one that is trapped in the perfect crystal. So that charge isn't counted. Whether a charge more positive than +2 is stable isn't known.", "At each structure's end our DFT code searched for a lower electronic state, with the net spin free. The atoms were held in that search, so it can miss a state that is lower only once they have moved. At a charge of +3 the state that counts is that search's, with opposed moments and no net spin, and lies 1.35 eV below the state with no net spin from which the search began, which is part of its gain on relaxing.", "With r²SCAN, VASP also relaxed the states that are stable or nearly so in a larger supercell, of 117 atoms whose images lie 12.8 Å apart, and corrected them likewise. That changed their energies by +0.04 eV at +1 and +0.01 eV at −1. DD-RSH-CAM wasn't run in that cell, and its energies at those charges are given the same changes. Any other charge takes the change of the nearest one that was repeated.", "As the Fermi level rises through the gap, the defect's charge seems to go from +3 to +2, then +1, then −1. (+3/+2) isn't settled, and came out 1.06 eV above the valence-band top and 4.07 eV below the conduction-band bottom. (+2/+1) lies 1.32 eV above the valence-band top and 3.81 eV below the conduction-band bottom. (+1/−1) lies 1.50 eV above the valence-band top and 3.64 eV below the conduction-band bottom. It takes more than one electron at once (negative U), and there the charge 0 lies 0.62 eV higher.", "Counting from the valence-band top, the study from r²SCAN's energies, in HSE06's gap of 3.6 eV, has (+1/−1) at 0.79 eV. That puts (+1/−1) 2.84 eV below HSE06's conduction-band bottom.", "At a charge of −1, it has 8 O at 2.47 Å, where Ce had 8 O at 2.35 Å. At a charge of +1, it has 8 O at 2.39 to 2.74 Å, where Ce had 8 O at 2.35 Å, and two O have formed a bond of 1.46 Å. At a charge of +2, with one unpaired electron and 90% of the atoms' spin on two O, it has 8 O at 2.35 to 2.80 Å, where Ce had 8 O at 2.35 Å, and 2 O atoms have moved 0.7 Å off their sites, and two O have formed a bond of 1.30 Å. At a charge of +3, it has 8 O at 2.35 to 2.75 Å, where Ce had 8 O at 2.35 Å, and 2 O atoms have moved 0.7 to 0.8 Å off their sites, and two O have formed a bond of 1.29 Å.", "The defect's own relaxation in DD-RSH-CAM gained 1.92 eV at +3, 0.26 eV at +2, 0.10 eV at +1, 0.17 eV at 0 and 0.02 eV at −1.", "Where La has a partly filled d or f shell, its levels are less sure, since its starting structures and spins come from semilocal functionals, and a hybrid too can misplace such a shell. Much of the conduction-band bottom lies on Ce, whose 4f levels r²SCAN misplaces, so the defect's levels are less sure than usual.", "The search can miss holes that are trapped on separate anions, and the hybrid was given a further start for them only where its notes say so, on one choice of atoms. So a state with several holes may lie lower than any here, by some tenths of an eV or more, which would move or add levels on the valence band's side.", "This La has no valence electron left to give once the defect's charge is −1, so at +1 and +3 the further holes are on the host's atoms."]}, "run_times": ["HSE06 single point, with a search for lower states, in our DFT code (60 atoms): 368 s on 8 vCPUs (AMD EPYC).", "HSE06 relaxation, with a search for lower states, in our DFT code, 7 runs (60 atoms): 157 to 6,452 s each on 8 vCPUs (AMD EPYC, Intel Xeon).", "HSE06 band edges of the host in our DFT code (3 atoms): 9 s on 16 vCPUs (AMD EPYC).", "DD-RSH-CAM single point, with a search for lower states, in our DFT code (60 atoms): 804 s on 8 vCPUs (AMD EPYC).", "DD-RSH-CAM relaxation, with a search for lower states, in our DFT code, 7 runs (60 atoms): 226 to 19,543 s each on 8 vCPUs (AMD EPYC, Intel Xeon).", "DD-RSH-CAM band edges of the host in our DFT code (3 atoms): 10 s on 16 vCPUs (AMD EPYC).", "HSE06 single point of a reference in our DFT code, 2 runs (1 to 4 atoms): 25 to 67 s each on 8 vCPUs (AMD EPYC).", "r²SCAN single point, with a search for lower states, in our DFT code, 3 runs (60 atoms): 41 to 151 s each on 8 vCPUs (AMD EPYC, Intel Xeon).", "r²SCAN single point of a reference in our DFT code, 2 runs (1 to 4 atoms): 3 to 5 s each on 8 vCPUs (AMD EPYC)."]}